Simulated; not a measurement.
{"material": "Cd(0001) on LaB₆(111) (calcium hexaboride structure)", "family": "metal films on borides", "design": {"metal": "Cd(0001)", "substrate": "LaB6(111)"}, "interface": "Cd(0001) on LaB₆(111) (calcium hexaboride structure)", "metal_structure": "hcp", "model": "A clean film on a clean face, at 0 K. It is strained to a common cell with at least six of its atoms to a layer, and never to a smaller one or a multiple of that, even where the two lattices match, so it usually meets the face at many different sites. The work of adhesion is the work to part them, or twice the metal's surface energy if that is less. The contact angle follows from it by the Young–Dupré equation.", "method": "r²SCAN+rVV10 with PAW at 450 eV, in the DFT code. The learned potential PET-MAD searched for the face's reconstruction and the film's placing, and DFT relaxed the lowest that it found, with the ceramic's lower half held and the film's outer layers rigid. There is no dipole correction. Each material's crystal and surface energy, and an insulator's band edges, were calculated once beforehand, and aren't among this design's timed runs.", "check_against_measurements": {"summary": "The work of adhesion was compared with published wetting, mostly read at second hand (Samsonov 1973, Passerone 2006 and 2007, and others). Nearly all is of liquid drops, whose works were divided by 0.78, the median ratio of the liquids' measured tensions to the calculated surface energies. On 18 pairs, changes were 1.21 J/m² off, against 1.36 for predicting none. All 18 were calculated to wet fully, though 13 were measured at over 90°, perhaps on oxidised faces. Each value is then twice the metal's surface energy, whatever the substrate. With one disputed pair, Cu on TiB₂, the method is no better than predicting no change. The height is unchecked. Those pairs are all on TiB₂, ZrB₂ and HfB₂, so the other borides are unchecked, as are films of Sb, Bi and compounds.", "properties": {"work of adhesion": {"bar": "missed, with an error in a change of 1.21 J/m² where at most 0.45 was allowed, and 55% of signs right where 80% were needed", "least_change_taken_as_resolved": "1.3 J/m²"}}}, "known_limit": "The work to part is the strained film's, while the metal's surface energy is the unstrained one. The contact angle, the cap on the work of adhesion and any interface energy therefore mix the two, and may be biased where the strain changes the film's area by over 5%, as it does in this cell. The size of that bias wasn't calculated.", "work_of_adhesion_J_per_m2": 0.92, "work_to_part_J_per_m2": 1.02, "work_to_part_before_sides_relax_J_per_m2": 1.15, "work_to_part_by_PET_MAD_J_per_m2": 0.63, "given_back_as_sides_relax_J_per_m2": {"film": 0.08, "ceramic": 0.04}, "contact_angle_degrees": 0, "metal_surface_energy_J_per_m2": 0.46, "ceramic_surface_energy_mean_of_both_faces_J_per_m2": 1.83, "first_layer_above_highest_ceramic_atom_angstrom": 2.65, "first_layer_to_nearest_ceramic_atom": {"Cd–B": {"least_angstrom": 2.42, "mean_angstrom": 3.09, "film_atoms": 13, "film_atoms_near_the_least": 6, "near_means_within_angstrom": 0.35}, "Cd–La": {"least_angstrom": 3.57, "mean_angstrom": 3.81, "film_atoms": 13, "film_atoms_near_the_least": 12, "near_means_within_angstrom": 0.35}}, "in_the_top_angstrom_of_a_cell_of_the_bare_face": "6 B and 1 La", "area_angstrom2": 89.4, "film_principal_strains": [-0.0511, -0.0511], "angle_as_laid_between_film_shortest_in_plane_bond_and_face_shortest_repeat_degrees": 16.1, "k_mesh": [3, 3, 1], "crystals": ["LaB₆ is indexed in Pm-3m, with a = 4.147 Å, as DFT relaxed it. It started from the Crystallography Open Database's entry 2104747, which PET-MAD relaxed first."], "structure_relaxed_by_PET_MAD": {"cell_angstrom": [[8.797, 5.079, 0.0], [-0.0, 10.158, 0.0], [0.0, 0.0, 30.858]], "elements": ["B", "B", "B", "B", "B", "B", "B", "B", "B", "La", "La", "La", "B", "B", "B", "B", "B", "B", "B", "B", "B", "B", "B", "B", "B", "B", "B", "B", "B", "B", "La", "La", "La", "B", "B", "B", "B", "B", "B", "B", "B", "B", "B", "B", "B", "B", "B", "B", "B", "B", "B", "La", "La", "La", "B", "B", "B", "B", "B", "B", "B", "B", "B", "B", "B", "B", "B", "B", "B", "B", "B", "B", "La", "La", "La", "B", "B", "B", "B", "B", "B", "B", "B", "B", "Cd", "Cd", "Cd", "Cd", "Cd", "Cd", "Cd", "Cd", "Cd", "Cd", "Cd", "Cd", "Cd", "Cd", "Cd", "Cd", "Cd", "Cd", "Cd", "Cd", "Cd", "Cd", "Cd", "Cd", "Cd", "Cd", "Cd", "Cd", "Cd", "Cd", "Cd", "Cd", "Cd", "Cd", "Cd", "Cd", "Cd", "Cd", "Cd", "Cd", "Cd", "Cd", "Cd", "Cd", "Cd", "Cd", "Cd", "Cd", "Cd", "Cd", "Cd", "Cd"], "positions_angstrom": [[3.741, 4.613, 5.5], [6.673, 9.692, 5.5], [0.809, 9.692, 5.5], [5.865, 11.091, 5.501], [0.0, 0.933, 5.501], [2.933, 6.012, 5.501], [7.989, 14.77, 5.502], [2.125, 4.612, 5.502], [5.057, 9.691, 5.502], [2.932, 1.693, 5.956], [5.864, 6.772, 5.956], [8.796, 11.85, 5.956], [4.993, 3.889, 6.272], [7.925, 8.968, 6.272], [2.061, 8.968, 6.272], [5.864, 12.537, 6.272], [8.796, 7.458, 6.272], [2.932, 7.458, 6.272], [6.736, 3.889, 6.273], [0.872, 3.889, 6.273], [3.804, 8.968, 6.273], [6.746, 13.034, 7.732], [0.881, 2.876, 7.732], [3.814, 7.955, 7.732], [5.864, 4.404, 7.731], [8.796, 9.483, 7.731], [2.932, 9.483, 7.731], [4.982, 2.877, 7.731], [7.914, 7.955, 7.731], [2.05, 7.955, 7.731], [0.002, 10.155, 8.316], [2.934, 5.076, 8.316], [5.866, 10.155, 8.316], [2.052, 2.201, 8.723], [4.984, 7.28, 8.723], [7.917, 12.358, 8.723], [2.932, 10.834, 8.723], [5.864, 5.756, 8.723], [-0.0, 5.756, 8.723], [3.812, 2.201, 8.723], [6.744, 7.28, 8.723], [0.88, 7.28, 8.723], [3.809, 11.345, 10.173], [6.741, 6.266, 10.17], [0.877, 6.262, 10.182], [2.933, 2.707, 10.182], [5.86, 7.784, 10.175], [0.001, 7.781, 10.171], [2.058, 1.186, 10.17], [4.99, 6.262, 10.183], [7.92, 11.339, 10.174], [5.871, 13.529, 10.681], [8.798, 8.455, 10.669], [2.943, 8.454, 10.674], [4.986, 10.661, 11.156], [7.925, 5.584, 11.136], [2.061, 5.583, 11.18], [2.935, 4.067, 11.183], [5.856, 9.147, 11.157], [8.8, 14.224, 11.137], [0.877, 10.66, 11.14], [3.812, 5.582, 11.186], [6.734, 10.659, 11.156], [3.8, 4.582, 12.66], [6.72, 9.645, 12.62], [0.862, 9.651, 12.601], [5.868, 11.156, 12.622], [8.797, 6.071, 12.604], [2.925, 6.077, 12.652], [7.923, 14.729, 12.586], [2.067, 4.574, 12.651], [4.985, 9.66, 12.624], [2.912, 11.83, 13.055], [5.902, 6.767, 13.081], [8.773, 11.854, 13.075], [5.05, 3.859, 13.453], [7.964, 8.92, 13.404], [2.086, 8.94, 13.429], [5.878, 12.588, 13.428], [0.003, 2.414, 13.429], [2.922, 7.521, 13.438], [6.704, 14.016, 13.417], [0.811, 3.851, 13.421], [3.736, 8.953, 13.426], [9.192, 16.66, 15.804], [11.223, 18.595, 16.354], [10.49, 21.318, 16.39], [9.87, 24.042, 15.933], [13.218, 20.585, 16.157], [12.749, 23.363, 15.797], [11.799, 25.939, 16.876], [15.382, 22.478, 16.871], [14.595, 25.241, 16.931], [13.844, 27.766, 15.77], [17.149, 24.6, 15.8], [16.547, 27.314, 16.868], [15.934, 19.78, 15.815], [10.345, 25.605, 19.706], [12.383, 17.438, 19.643], [11.724, 20.118, 19.463], [11.068, 22.914, 18.793], [14.452, 19.281, 18.578], [13.721, 22.011, 19.693], [13.05, 24.787, 19.66], [16.434, 21.252, 19.543], [15.805, 24.008, 19.7], [15.088, 26.806, 19.709], [9.624, 18.154, 18.781], [9.052, 20.897, 19.628], [17.136, 28.719, 19.683], [9.226, 16.576, 22.573], [11.256, 18.529, 22.573], [10.579, 21.264, 22.573], [9.902, 23.998, 22.573], [13.286, 20.482, 22.573], [12.609, 23.217, 22.573], [11.932, 25.952, 22.573], [15.316, 22.436, 22.573], [14.639, 25.17, 22.573], [13.962, 27.905, 22.573], [17.346, 24.389, 22.573], [16.669, 27.124, 22.573], [15.992, 19.701, 22.573], [10.353, 25.561, 25.358], [12.383, 17.357, 25.358], [11.707, 20.092, 25.358], [11.03, 22.826, 25.358], [14.413, 19.31, 25.358], [13.737, 22.045, 25.358], [13.06, 24.78, 25.358], [16.443, 21.264, 25.358], [15.767, 23.998, 25.358], [15.09, 26.733, 25.358], [9.677, 18.138, 25.358], [9.0, 20.873, 25.358], [17.12, 28.686, 25.358]]}, "structure_relaxed_by_DFT": {"cell_angstrom": [[8.797, 5.079, 0.0], [-0.0, 10.158, 0.0], [0.0, 0.0, 30.858]], "elements": ["B", "B", "B", "B", "B", "B", "B", "B", "B", "La", "La", "La", "B", "B", "B", "B", "B", "B", "B", "B", "B", "B", "B", "B", "B", "B", "B", "B", "B", "B", "La", "La", "La", "B", "B", "B", "B", "B", "B", "B", "B", "B", "B", "B", "B", "B", "B", "B", "B", "B", "B", "La", "La", "La", "B", "B", "B", "B", "B", "B", "B", "B", "B", "B", "B", "B", "B", "B", "B", "B", "B", "B", "La", "La", "La", "B", "B", "B", "B", "B", "B", "B", "B", "B", "Cd", "Cd", "Cd", "Cd", "Cd", "Cd", "Cd", "Cd", "Cd", "Cd", "Cd", "Cd", "Cd", "Cd", "Cd", "Cd", "Cd", "Cd", "Cd", "Cd", "Cd", "Cd", "Cd", "Cd", "Cd", "Cd", "Cd", "Cd", "Cd", "Cd", "Cd", "Cd", "Cd", "Cd", "Cd", "Cd", "Cd", "Cd", "Cd", "Cd", "Cd", "Cd", "Cd", "Cd", "Cd", "Cd", "Cd", "Cd", "Cd", "Cd", "Cd", "Cd"], "positions_angstrom": [[3.741, 4.613, 5.5], [6.673, 9.692, 5.5], [0.809, 9.692, 5.5], [5.865, 11.091, 5.501], [0.0, 0.933, 5.501], [2.933, 6.012, 5.501], [7.989, 14.77, 5.502], [2.125, 4.612, 5.502], [5.057, 9.691, 5.502], [2.932, 1.693, 5.956], [5.864, 6.772, 5.956], [8.796, 11.85, 5.956], [4.993, 3.889, 6.272], [7.925, 8.968, 6.272], [2.061, 8.968, 6.272], [5.864, 12.537, 6.272], [8.796, 7.458, 6.272], [2.932, 7.458, 6.272], [6.736, 3.889, 6.273], [0.872, 3.889, 6.273], [3.804, 8.968, 6.273], [6.746, 13.034, 7.732], [0.881, 2.876, 7.732], [3.814, 7.955, 7.732], [5.864, 4.404, 7.731], [8.796, 9.483, 7.731], [2.932, 9.483, 7.731], [4.982, 2.877, 7.731], [7.914, 7.955, 7.731], [2.05, 7.955, 7.731], [0.002, 10.155, 8.316], [2.934, 5.076, 8.316], [5.866, 10.155, 8.316], [2.052, 2.201, 8.723], [4.984, 7.28, 8.723], [7.917, 12.358, 8.723], [2.932, 10.834, 8.723], [5.864, 5.756, 8.723], [0.0, 5.756, 8.723], [3.812, 2.201, 8.723], [6.744, 7.28, 8.723], [0.88, 7.28, 8.723], [3.814, 11.341, 10.16], [6.747, 6.263, 10.159], [0.885, 6.26, 10.169], [2.932, 2.714, 10.17], [5.864, 7.79, 10.16], [0.0, 7.788, 10.16], [2.051, 1.185, 10.16], [4.981, 6.261, 10.171], [7.913, 11.34, 10.161], [5.868, 13.551, 10.592], [8.796, 8.465, 10.584], [2.928, 8.467, 10.582], [4.979, 10.66, 11.132], [7.918, 5.589, 11.123], [2.053, 5.592, 11.163], [2.93, 4.058, 11.165], [5.863, 9.14, 11.132], [8.801, 14.219, 11.123], [0.88, 10.669, 11.125], [3.82, 5.587, 11.169], [6.739, 10.666, 11.129], [3.806, 4.576, 12.628], [6.734, 9.651, 12.579], [0.875, 9.652, 12.57], [5.862, 11.168, 12.578], [8.796, 6.082, 12.579], [2.924, 6.087, 12.622], [7.922, 14.726, 12.564], [2.061, 4.574, 12.621], [4.986, 9.65, 12.583], [2.931, 11.825, 12.971], [5.899, 6.785, 12.988], [8.764, 11.847, 12.986], [5.046, 3.875, 13.471], [7.961, 8.928, 13.39], [2.105, 8.957, 13.409], [5.876, 12.583, 13.41], [-0.008, 2.424, 13.415], [2.918, 7.516, 13.448], [6.702, 14.007, 13.395], [0.822, 3.857, 13.432], [3.748, 8.957, 13.415], [9.211, 16.639, 15.744], [11.25, 18.572, 16.141], [10.582, 21.312, 16.132], [9.926, 24.036, 15.828], [13.294, 20.518, 15.914], [12.78, 23.302, 15.719], [11.867, 25.947, 16.686], [15.391, 22.422, 16.762], [14.635, 25.201, 16.739], [13.911, 27.787, 15.725], [17.223, 24.562, 15.735], [16.643, 27.255, 16.744], [16.008, 19.726, 15.753], [10.332, 25.68, 19.39], [12.364, 17.521, 19.435], [11.71, 20.155, 18.958], [11.053, 22.99, 18.504], [14.49, 19.312, 18.391], [13.659, 22.035, 19.459], [13.033, 24.831, 19.446], [16.394, 21.272, 19.433], [15.785, 24.047, 19.46], [15.081, 26.833, 19.431], [9.556, 18.17, 18.5], [9.09, 20.899, 19.458], [17.168, 28.734, 19.426], [9.222, 16.617, 22.253], [11.252, 18.57, 22.253], [10.575, 21.305, 22.253], [9.899, 24.04, 22.253], [13.282, 20.524, 22.253], [12.605, 23.258, 22.253], [11.929, 25.993, 22.253], [15.312, 22.477, 22.253], [14.635, 25.212, 22.253], [13.959, 27.946, 22.253], [17.342, 24.43, 22.253], [16.665, 27.165, 22.253], [15.989, 19.742, 22.253], [10.35, 25.602, 25.038], [12.38, 17.398, 25.038], [11.703, 20.133, 25.038], [11.026, 22.868, 25.038], [14.41, 19.352, 25.038], [13.733, 22.086, 25.038], [13.056, 24.821, 25.038], [16.44, 21.305, 25.038], [15.763, 24.04, 25.038], [15.086, 26.775, 25.038], [9.673, 18.18, 25.038], [8.996, 20.914, 25.038], [17.116, 28.728, 25.038]]}, "work_of_adhesion_is_capped": "The calculated work to part is larger than the metal's own work of cohesion, so the work of adhesion is the latter. The work to part is the interface's, and a margin of under about 0.1 J/m² doesn't settle which would break first.", "run_times": ["search of a film's placings with PET-MAD (136 atoms): 84 s on 16 vCPUs (Intel Xeon).", "r²SCAN+rVV10 relaxation of a slab, 5 runs (52 to 136 atoms): 49 to 888 s each on 16 vCPUs (AMD EPYC, Intel Xeon)."]}